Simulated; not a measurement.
{"reaction": "ZnHEt → ZnH2 + C2H4", "what": "β-Hydride elimination from Et in ethylhydridozinc, in the gas", "ligands": {"Et": "ethyl"}, "about": "Each species is calculated as one uncharged molecule in vacuum, in its lowest form found, whatever its form in a real solid, liquid or vapour. Molecules are chosen to fill series, and some have never been made.", "series": ["β-Hydride elimination from Et in MHEt, in the gas", "β-Hydride elimination from X in ZnHX, in the gas", "β-Hydride elimination from Et in ZnEtZ, in the gas"], "method": {"program": "The DFT code, in Gaussian basis sets, with all electrons and scalar relativity (X2C).", "structures": "Shapes, conformers and spins were searched with the learned potential OrbMol-v2. The lowest few of each spin were then relaxed in PBE0-D3(BJ), which also gave the harmonic vibrations. That used x2c-TZVPPall on C and H, and the energies' basis on other atoms.", "energies": "Single points on those structures, each with a search for lower electronic states, in x2c-TZVPPall (quadruple zeta from K on) with added diffuse functions, and with no counterpoise correction. Open shells are unrestricted, and so is a singlet where that lowers it. Each species has the spin that is lowest in ωB97M-V, which is the main method. ωB97M(2) is a double hybrid.", "CCSD(T)": "On restricted Hartree–Fock orbitals, in x2c-TZVPPall, plus MP2's change on going to x2c-QZVPPall with added diffuse functions. Hf to Hg instead have cc-pwCVTZ-PP and cc-pwCVQZ-PP, with core potentials. The valence is correlated, with any shells just under it, and the rest is frozen. It isn't extrapolated to a complete basis.", "thermal_terms": "An ideal gas at 1 bar, of rigid rotors with PBE0-D3(BJ)'s unscaled harmonic vibrations. The entropy of modes under about 100 cm⁻¹ is damped by Grimme's formula. Only one conformer counts, so entropies and free energies of floppy molecules are rough. All the methods share these terms, and the spin–orbit shift.", "charges_and_bond_orders": "Intrinsic charges and spin populations come from the DFT code's own form of intrinsic atomic orbitals, and bond orders are Wiberg–Mayer indices in similar orbitals.", "spin_orbit_coupling": "Only degenerate radicals' first-order lowering is counted, from their PBE0 orbitals, or for a free atom from the DFT code's built-in PBE atom."}, "check_against_measurements": "This kind of step is unchecked, as the check had no such case. On 16 measured enthalpies of reductive elimination (of H2, CH4, SiH4 or a halogen, mostly from groups 13 and 14), ωB97M-V is off by a mean of 11 kJ/mol (3.7%), and passes the marks that were set beforehand.", "check_of_the_search": "Of 139 random reactions that were searched again, with 2.5 times the effort and other random starts, 0 of 263 species and 2 of 32 saddles came out over 4 kJ/mol lower. The largest fall in a barrier was 41 kJ/mol (13%). The reaction enthalpies moved by a mean of 0.1 kJ/mol (0.04%). That leaves out 1 whose repeat hadn't ended.", "products_less_reactants": {"enthalpy_at_298_K_kJ_per_mol": {"ωB97M-V": 101.4, "PBE0-D3(BJ)": 117.3, "r²SCAN-D4": 110.0, "ωB97M(2)": 106.3, "CCSD(T)": 109.1}, "agreement": "The 5 values agree on its sign. They span 16 kJ/mol, or 16% of ωB97M-V's.", "its_parts_kJ_per_mol": {"ωB97M-V electronic energy": 117.2, "spin–orbit shift": 0.0, "PBE0-D3(BJ) zero-point energy": -20.1, "heating to 298 K": 4.3}, "PBE0-D3(BJ)_entropy_at_298_K_J_per_mol_K": 122, "ωB97M-V_Gibbs_energy_at_1_bar_kJ_per_mol": {"298 K": 65, "500 K": 40, "700 K": 16}, "D3(BJ)_dispersion's_part_of_PBE0's_value_kJ_per_mol": 5.3}, "barrier": {"path": "One step, in the reactant's spin, in which a hydrogen moves from the ligand's β carbon to the centre, through a four-membered ring. No other mechanism was searched, and one may be faster.", "search": "It's the lowest found in 16 tries with the learned potential OrbMol-v2, refined in PBE0-D3(BJ). It was followed downhill to both sides in PBE0-D3(BJ) too.", "check_against_measurements": "This reaction counts as unchecked, as the check had too few cases like it. A check on 9 measured activation energies (of β-hydride elimination from alkyls of B, Al and Ga, and of the decay of SiH4, Si2H6 and GeH4) missed its marks, as only 5 gave a saddle in PBE0. With ωB97M-V added for such saddles, 9 of the same cases give one, and ωB97M-V is off by a mean of 10 kJ/mol (6.3%), and most on Si2H6, whose saddle lies under its products. Its changes between like molecules are 83% off, and too few are clear for a verdict.", "from_the_separate_reactants_to_the_saddle_without_tunnelling": {"enthalpy_at_298_K_kJ_per_mol": {"ωB97M-V": 184.7, "PBE0-D3(BJ)": 181.2, "r²SCAN-D4": 166.1, "ωB97M(2)": 186.5, "CCSD(T)": 183.0}, "agreement": "The 5 values agree on its sign. They span 20 kJ/mol, or 11% of ωB97M-V's.", "its_parts_kJ_per_mol": {"ωB97M-V electronic energy": 200.1, "spin–orbit shift": 0.0, "PBE0-D3(BJ) zero-point energy": -14.3, "heating to 298 K": -1.1}, "PBE0-D3(BJ)_entropy_at_298_K_J_per_mol_K": -10, "ωB97M-V_Gibbs_energy_at_1_bar_kJ_per_mol": {"298 K": 188, "500 K": 190, "700 K": 192}, "D3(BJ)_dispersion's_part_of_PBE0's_value_kJ_per_mol": -0.7}, "saddle_in_PBE0-D3(BJ)": {"imaginary_wavenumber_cm⁻¹": 831, "breaking": [{"bond": "C–H", "length_Å": 1.677, "order": 0.43}, {"bond": "Zn–C", "length_Å": 2.091, "order": 0.19}], "forming": [{"bond": "Zn–H", "length_Å": 1.657, "order": 0.16}], "moving_hydrogen's_intrinsic_charge_e": -0.39, "centre's_intrinsic_charge_e": 1.26, "atoms_Å": "Zn 0.000 0.000 0.000; H -0.531 -0.114 -1.407; C 0.798 0.258 1.982; C 1.067 1.376 1.158; H -0.057 -1.018 1.307; H 1.593 -0.437 2.223; H 0.037 0.325 2.751; H 2.054 1.497 0.734; H 0.472 2.273 1.270"}}, "rates": {"method": "Transition-state theory for this one path, with no tunnelling or recrossing. It's capped where the step or its reverse would outrun the collisions of hard spheres 5 Å across. It's the forward rate alone, in the high-pressure limit, so a small molecule at a reactor's pressure can be far slower, and a surface far faster. The rates aren't checked against measurements, and an error of 10 kJ/mol changes one 8-fold at 300 °C. The methods share their entropies, whose error can be tenfold too, and isn't in the spread.", "200 °C": {"log10_of_the_rate_per_s": {"ωB97M-V": -7.9, "PBE0-D3(BJ)": -7.5, "r²SCAN-D4": -5.9, "ωB97M(2)": -8.1, "CCSD(T)": -7.7}, "spread_across_methods_in_powers_of_ten": 2.2, "in_ωB97M-V": {"set_by": "the saddle", "ΔH_kJ_per_mol": 185, "log10_of_the_prefactor_of_exp(−ΔH/RT)_per_s": 12.5}}, "300 °C": {"log10_of_the_rate_per_s": {"ωB97M-V": -4.3, "PBE0-D3(BJ)": -4.0, "r²SCAN-D4": -2.6, "ωB97M(2)": -4.4, "CCSD(T)": -4.1}, "spread_across_methods_in_powers_of_ten": 1.9, "in_ωB97M-V": {"set_by": "the saddle", "ΔH_kJ_per_mol": 185, "log10_of_the_prefactor_of_exp(−ΔH/RT)_per_s": 12.6}}, "400 °C": {"log10_of_the_rate_per_s": {"ωB97M-V": -1.7, "PBE0-D3(BJ)": -1.4, "r²SCAN-D4": -0.3, "ωB97M(2)": -1.8, "CCSD(T)": -1.6}, "spread_across_methods_in_powers_of_ten": 1.6, "in_ωB97M-V": {"set_by": "the saddle", "ΔH_kJ_per_mol": 185, "log10_of_the_prefactor_of_exp(−ΔH/RT)_per_s": 12.6}}}, "species": [{"species": "ZnHEt", "name": "ethylhydridozinc", "formula": "C2H6Zn", "spin": "singlet", "starts_relaxed": {"by the learned potential": 24, "by DFT, until clearly higher": 1}, "in_PBE0-D3(BJ)": {"bonds_to_the_centre": [{"ligand": "H", "count": 1, "distances_Å": {"Zn–H": 1.529}, "bond_order": 0.54, "relaxed_force_constant_N_per_m": 216, "ligand's_intrinsic_charge_e": -0.52}, {"ligand": "Et", "count": 1, "distances_Å": {"Zn–C": 1.939}, "bond_order": 0.51, "relaxed_force_constant_N_per_m": 220, "ligand's_intrinsic_charge_e": -0.57}], "angles_degrees": {"C–Zn–H": [180]}, "centre's_charge_e": {"intrinsic": 1.08, "Bader": 0.76}, "dipole_moment_D": 0.6, "highest_filled_level_eV": -7.08, "orbital_gap_eV": 6.6, "zero_point_energy_kJ_per_mol": 185.5, "entropy_at_298_K_J_per_mol_K": 297, "strongest_harmonic_infrared_bands_[cm⁻¹,km/mol]": [[472, 50], [646, 55], [1926, 260], [3028, 72], [3106, 40]], "atoms_Å": "Zn 0.000 0.000 0.000; H -0.446 -0.540 -1.359; C 0.529 -0.326 2.872; C 0.563 0.684 1.725; H -0.475 -0.725 3.036; H 1.184 -1.180 2.685; H 0.851 0.121 3.818; H 1.575 1.088 1.614; H -0.069 1.546 1.967"}}, {"species": "ZnH2", "name": "zinc dihydride", "formula": "H2Zn", "spin": "singlet", "starts_relaxed": {"by the learned potential": 8, "by DFT, until clearly higher": 3}, "in_PBE0-D3(BJ)": {"bonds_to_the_centre": [{"ligand": "H", "count": 2, "distances_Å": {"Zn–H": 1.527}, "bond_order": 0.51, "relaxed_force_constant_N_per_m": 222, "ligand's_intrinsic_charge_e": -0.51}], "angles_degrees": {"H–Zn–H": [180]}, "centre's_charge_e": {"intrinsic": 1.02, "Bader": 0.73}, "dipole_moment_D": 0.0, "highest_filled_level_eV": -8.05, "orbital_gap_eV": 7.32, "zero_point_energy_kJ_per_mol": 31.2, "entropy_at_298_K_J_per_mol_K": 201, "strongest_harmonic_infrared_bands_[cm⁻¹,km/mol]": [[662, 300], [1944, 315]], "atoms_Å": "Zn 0.000 0.000 0.000; H 1.428 -0.131 0.524; H -1.428 0.131 -0.524"}}, {"species": "C2H4", "name": "ethylene", "formula": "C2H4", "smiles": "C=C", "spin": "singlet"}], "run_times": ["search over shapes, conformers and spins, with the learned potential OrbMol-v2, 3 runs (3 to 9 atoms): 14 to 31 s each on 4 vCPUs (AMD EPYC).", "PBE0-D3(BJ) relaxations and vibrations, in the DFT code, 3 runs (3 to 9 atoms): 10 to 32 s each on 4 vCPUs (AMD EPYC).", "single points in four functionals, with PBE0's charges and bond orders, in the DFT code, 4 runs (3 to 9 atoms): 10 to 56 s each on 4 vCPUs (AMD EPYC).", "CCSD(T) in a triple-zeta basis, and MP2 in a quadruple-zeta one, in the DFT code, 2 runs (9 atoms): 20 to 34 s each on 8 vCPUs (AMD EPYC).", "CCSD(T) in a triple-zeta basis, and MP2 in a quadruple-zeta one, in the DFT code, 2 runs (3 to 6 atoms): 5 to 8 s each on 4 vCPUs (AMD EPYC).", "search for the saddle point, with the learned potential OrbMol-v2 (9 atoms): 104 s on 4 vCPUs (AMD EPYC).", "PBE0-D3(BJ) saddle search and vibrations, in the DFT code (9 atoms): 136 s on 4 vCPUs (AMD EPYC)."]}